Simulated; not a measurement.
{"material": "amorphous Ge₃₆Sb₂₈Te₃₆", "family": "selector and phase-change alloys", "design": {"base": "Ge", "second": "Te", "second_percent": 36, "third": "Sb", "third_percent": 28, "fourth": null, "fourth_percent": 0}, "nominal_atomic_percent": {"Ge": 36.0, "Sb": 28.0, "Te": 36.0}, "method": "One cell of this glass, which learned potentials quenched from the melt and DFT then relaxed. One cell's values scatter about the glass's. The melts were cooled under a load, which was chosen to bring six trial glasses near their measured densities. So fast a quench leaves more disorder than a real glass has, and the composition may really crystallise or unmix. The cells were relaxed in r²SCAN+rVV10 at one k-point, without spin, first by VASP and then more tightly by our DFT code, which moved this cell's atoms by up to 0.04 Å. The density, the neighbours, the spectrum and HSE06's levels are our DFT code's, of the cells as it left them. The moduli, the formation energy and any dielectric constant are VASP's, of the cells as VASP had left them. A cell counts as relaxed if no force is over 0.15 eV/Å. A learned potential proposes how the ions follow a strain or a field, and directions in which it slides are pinned. That can leave one cell's modulus a fifth too high. The moduli are Voigt's averages, an upper bound. Neighbours are counted within 0.4 Å of the sum of their covalent radii but not across four-membered rings, and their means are over the atoms. The mean bond length averages each kind of bond's median. The formation energy is from the elements' crystals and molecules, whose runs had their own cutoff and k-meshes, with no correction. The electrons' responses are plain r²SCAN's. The spectrum is our DFT code's, of independent electrons on a 2×2×2 mesh, with the empty bands raised by HSE06's shift. Tauc's line is fitted where α is 100,000 to 400,000 per cm. The index is at 1550 nm, from that spectrum alone. The index leaves out the defects' absorption, below the Tauc gap or under 0.25 eV in r²SCAN. A nearly gapless cell's index can be a fifth from the others'. In plain r²SCAN this cell's gap is 0.27 eV at Γ, but 0.04 eV on the spectrum's mesh, so a gap at Γ overstates its band gap.", "check_against_measurements": {"summary": "Against measurements on chalcogenide films and glasses, this method's mean error, and its root-mean-square error in a change, were: density 3% low and 4% (32 cases, and 1 with no value); Young's modulus 14% low and 20% (32 cases); index 7% high and 11% (18 cases); dielectric constant κ 4% high and 24% (8 cases, and 2 with no value); Tauc gap 22% low and 29% (27 cases). Over amorphous materials of all sorts, they were 1% high and 2% for 50 bond lengths, and 1% high and 13% for 53 coordination numbers. Between like materials the Tauc gap did no better than predicting no change. There were too few cases to judge dielectric constant κ. No formation energy or thermal conductivity was compared. The check didn't have our DFT code's relaxation, spectra and levels, so the errors with those are untested.", "properties": {"density": {"bar": "met", "least_change_taken_as_resolved": "10%"}, "Young's modulus": {"bar": "missed, with an error in a change of 20%, against a bar of 13% and 44% for predicting no change", "least_change_taken_as_resolved": "22%"}, "refractive index": {"bar": "missed, with an error in a change of 11%, against a bar of 3.5% and 22% for predicting no change", "least_change_taken_as_resolved": "13%"}, "mean bond length": {"bar": "missed, with an error in a change of 2.7% among films, against a bar of 2% and 22% for predicting no change", "least_change_taken_as_resolved": "4%"}, "mean coordination number": {"bar": "missed, with an error in a change of 13% (15% among films), against a bar of 10% and 69% for predicting no change", "least_change_taken_as_resolved": "17%"}}, "failed": {"Tauc gap, between like materials": "an error in a change of 29%, against a bar of 9% and 24% for predicting no change"}}, "atoms_in_the_cell": {"Ge": 36, "Sb": 28, "Te": 36}, "density_g_per_cm3": 5.734, "youngs_modulus_gpa": null, "mean_coordination": 3.08, "mean_bond_length_angstrom": 2.704, "formation_energy_ev_per_atom": 0.08, "refractive_index": 4.983, "tauc_gap_ev": 0.41, "bulk_modulus_gpa": null, "shear_modulus_gpa": null, "hse06_gap_between_levels_at_gamma_ev": 0.402, "failures": ["It gave no response to a field. As VASP had left it, its gap in r²SCAN is under 0.25 eV, which is too narrow for a finite field."], "structure_from_the_learned_potential": {"cubic_cell_side_angstrom": 14.481, "positions_angstrom": {"Ge": [[8.594, 4.326, 7.186], [0.209, 2.5, 12.76], [7.436, 10.376, 2.279], [7.322, 5.442, 5.33], [11.264, 8.608, 1.576], [7.589, 1.637, 0.337], [9.427, 7.009, 2.24], [0.887, 3.39, 7.502], [4.938, 2.976, 6.684], [6.771, 6.69, 13.381], [6.692, 1.276, 7.323], [12.461, 10.403, 2.846], [0.445, 10.255, 2.526], [9.748, 11.019, 5.475], [8.835, 1.763, 4.154], [3.015, 2.199, 7.908], [1.517, 12.078, 1.165], [13.05, 7.914, 5.174], [0.831, 13.489, 13.596], [1.105, 9.854, 11.292], [9.138, 11.9, 3.238], [7.049, 3.425, 3.825], [4.635, 4.896, 1.225], [3.298, 6.927, 6.419], [7.002, 3.866, 1.389], [8.989, 8.711, 5.428], [10.791, 7.14, 5.863], [12.845, 4.33, 13.026], [8.717, 12.533, 7.252], [5.243, 5.44, 6.775], [6.861, 13.246, 11.687], [11.525, 2.321, 10.039], [4.085, 4.725, 10.868], [5.648, 5.76, 9.249], [7.882, 14.034, 3.6], [13.138, 7.217, 0.752]], "Sb": [[12.531, 4.792, 7.883], [1.015, 5.616, 5.792], [5.129, 11.492, 2.896], [0.633, 14.427, 9.568], [2.055, 5.969, 12.1], [3.695, 10.625, 0.608], [4.603, 12.733, 13.363], [5.729, 10.337, 6.255], [0.413, 14.246, 5.417], [9.298, 1.764, 6.783], [6.123, 10.167, 10.798], [10.567, 10.066, 13.899], [4.137, 10.567, 8.665], [10.118, 6.212, 8.307], [12.17, 11.809, 10.742], [9.491, 0.486, 9.982], [7.174, 7.469, 10.813], [8.85, 5.444, 0.139], [3.924, 8.823, 4.525], [7.304, 7.972, 3.529], [11.306, 12.569, 1.783], [10.446, 7.794, 12.046], [4.662, 2.229, 4.161], [11.091, 9.32, 9.665], [2.016, 1.699, 2.013], [11.186, 2.057, 2.953], [7.383, 8.328, 7.464], [8.471, 10.461, 9.041]], "Te": [[6.232, 14.2, 1.545], [2.4, 13.611, 3.151], [5.917, 13.998, 5.352], [11.883, 14.044, 4.138], [5.796, 4.308, 12.777], [11.09, 13.272, 8.302], [12.615, 4.702, 1.15], [7.009, 1.366, 12.278], [14.449, 11.773, 8.882], [2.748, 14.148, 7.278], [9.568, 13.024, 12.08], [7.677, 10.029, 14.193], [5.137, 7.421, 0.833], [2.599, 12.193, 11.366], [2.234, 4.589, 0.084], [3.108, 7.932, 8.839], [13.521, 1.333, 7.534], [1.027, 7.868, 1.639], [14.041, 1.137, 0.643], [3.145, 0.612, 13.8], [10.191, 1.238, 0.447], [14.023, 7.278, 7.621], [12.398, 10.594, 5.484], [1.541, 10.354, 4.966], [3.683, 4.962, 3.702], [6.155, 13.757, 9.117], [12.969, 0.707, 11.621], [0.034, 4.308, 9.877], [13.74, 10.658, 13.193], [10.536, 3.987, 11.839], [0.536, 2.377, 4.435], [7.374, 3.706, 9.432], [13.255, 7.035, 12.534], [3.424, 2.2, 10.469], [10.407, 5.326, 4.012], [3.163, 8.519, 12.561]]}}, "structure_relaxed_by_dft": {"cubic_cell_side_angstrom": 14.541, "positions_angstrom": {"Ge": [[8.643, 4.369, 7.101], [0.178, 2.761, 12.523], [7.542, 10.338, 2.507], [7.325, 5.41, 5.252], [11.369, 8.634, 1.749], [7.786, 1.756, 0.3], [9.577, 7.022, 2.532], [0.778, 3.357, 7.568], [4.913, 2.87, 6.505], [7.213, 7.588, 13.776], [6.762, 1.479, 7.447], [12.573, 10.47, 2.973], [0.493, 10.371, 2.561], [9.802, 11.037, 5.676], [8.952, 1.804, 4.031], [3.003, 2.187, 7.847], [1.528, 12.146, 1.092], [13.074, 8.041, 5.278], [0.992, 13.672, 13.555], [1.163, 9.902, 11.214], [9.23, 11.948, 3.398], [7.127, 3.436, 3.727], [4.824, 4.994, 1.06], [3.124, 6.707, 6.09], [7.159, 3.969, 1.322], [9.04, 8.725, 5.72], [10.897, 7.174, 6.099], [12.86, 4.451, 13.114], [8.675, 12.414, 7.478], [5.152, 5.3, 6.471], [6.737, 13.786, 11.671], [11.235, 2.444, 10.317], [4.169, 4.552, 10.704], [5.304, 5.793, 8.892], [8.022, 14.104, 3.588], [13.273, 7.266, 0.877]], "Sb": [[12.081, 3.973, 8.205], [0.637, 5.553, 5.881], [5.173, 11.476, 3.007], [0.612, 14.493, 9.513], [2.124, 5.852, 11.886], [3.761, 10.671, 0.688], [4.672, 12.626, 13.226], [5.511, 10.466, 6.75], [0.529, 14.173, 5.263], [9.377, 1.801, 6.644], [5.41, 9.531, 11.157], [10.801, 10.131, 14.067], [3.63, 10.066, 8.88], [10.201, 6.091, 8.436], [12.159, 11.869, 10.822], [9.348, 0.578, 9.947], [6.958, 7.09, 10.617], [8.961, 5.688, 0.331], [4.034, 9.087, 4.612], [7.386, 7.919, 3.826], [11.372, 12.601, 1.891], [10.512, 7.956, 12.17], [4.812, 2.086, 3.991], [11.049, 9.417, 9.73], [2.017, 1.782, 1.965], [11.318, 2.091, 2.818], [7.365, 8.516, 7.739], [8.376, 10.55, 9.514]], "Te": [[6.548, 14.273, 1.399], [2.466, 13.72, 3.058], [6.044, 13.978, 5.269], [11.962, 14.171, 4.142], [6.104, 4.998, 12.443], [11.033, 13.358, 8.422], [13.087, 4.697, 1.187], [6.825, 1.783, 12.403], [14.416, 11.785, 8.999], [2.714, 14.152, 7.282], [9.297, 13.15, 12.084], [7.913, 10.218, 14.433], [5.326, 7.538, 1.111], [2.633, 12.283, 11.317], [2.468, 4.617, 14.395], [3.036, 7.322, 8.719], [13.581, 1.209, 7.454], [1.11, 7.976, 1.684], [14.209, 1.225, 0.484], [3.365, 0.501, 13.839], [10.375, 1.228, 0.307], [14.219, 7.514, 7.641], [12.451, 10.723, 5.603], [1.569, 10.51, 4.998], [3.661, 4.772, 3.394], [6.054, 13.844, 9.075], [13.008, 0.895, 11.52], [14.387, 4.431, 9.852], [13.936, 10.646, 13.135], [10.42, 4.096, 12.159], [0.643, 2.319, 4.435], [7.421, 3.51, 9.259], [13.255, 7.157, 12.689], [3.518, 2.034, 10.439], [10.664, 5.34, 4.232], [3.172, 8.4, 12.668]]}}, "structure_as_vasp_had_left_it": {"cubic_cell_side_angstrom": 14.556, "positions_angstrom": {"Ge": [[8.666, 4.379, 7.1], [0.193, 2.779, 12.5], [7.545, 10.34, 2.498], [7.33, 5.408, 5.25], [11.381, 8.639, 1.75], [7.791, 1.75, 0.291], [9.588, 7.023, 2.534], [0.779, 3.354, 7.561], [4.921, 2.871, 6.514], [7.209, 7.578, 13.803], [6.774, 1.492, 7.47], [12.583, 10.475, 2.982], [0.49, 10.381, 2.572], [9.805, 11.051, 5.682], [8.962, 1.8, 4.029], [3.005, 2.183, 7.851], [1.513, 12.161, 1.093], [13.102, 8.052, 5.293], [0.985, 13.7, 13.573], [1.143, 9.924, 11.225], [9.239, 11.951, 3.394], [7.133, 3.432, 3.723], [4.818, 4.993, 1.065], [3.133, 6.727, 6.101], [7.159, 3.967, 1.316], [9.05, 8.731, 5.73], [10.917, 7.184, 6.105], [12.886, 4.461, 13.121], [8.656, 12.419, 7.488], [5.16, 5.308, 6.482], [6.752, 13.77, 11.683], [11.26, 2.452, 10.317], [4.161, 4.556, 10.705], [5.318, 5.813, 8.908], [8.028, 14.112, 3.577], [13.291, 7.272, 0.88]], "Sb": [[12.118, 3.993, 8.209], [0.638, 5.57, 5.891], [5.175, 11.483, 3.013], [0.617, 14.501, 9.511], [2.12, 5.87, 11.899], [3.746, 10.674, 0.691], [4.667, 12.632, 13.244], [5.538, 10.487, 6.768], [0.517, 14.184, 5.264], [9.392, 1.801, 6.65], [5.418, 9.556, 11.183], [10.824, 10.15, 14.078], [3.639, 10.102, 8.898], [10.219, 6.105, 8.45], [12.157, 11.898, 10.812], [9.35, 0.593, 9.968], [6.967, 7.1, 10.669], [8.975, 5.681, 0.327], [4.043, 9.103, 4.637], [7.393, 7.913, 3.834], [11.387, 12.611, 1.886], [10.529, 7.962, 12.187], [4.811, 2.083, 3.996], [11.061, 9.423, 9.737], [2.016, 1.784, 1.961], [11.336, 2.095, 2.817], [7.375, 8.507, 7.756], [8.378, 10.551, 9.534]], "Te": [[6.547, 14.28, 1.389], [2.465, 13.732, 3.064], [6.043, 13.98, 5.255], [11.971, 14.183, 4.148], [6.093, 4.985, 12.461], [11.024, 13.379, 8.419], [13.107, 4.697, 1.184], [6.859, 1.768, 12.394], [14.428, 11.789, 8.991], [2.718, 14.162, 7.28], [9.329, 13.154, 12.094], [7.917, 10.216, 14.435], [5.319, 7.539, 1.124], [2.626, 12.304, 11.322], [2.459, 4.62, 14.409], [3.049, 7.349, 8.736], [13.582, 1.206, 7.456], [1.114, 7.98, 1.701], [14.214, 1.222, 0.489], [3.372, 0.51, 13.86], [10.382, 1.216, 0.307], [14.233, 7.523, 7.671], [12.463, 10.739, 5.614], [1.568, 10.524, 5.014], [3.655, 4.775, 3.404], [6.068, 13.865, 9.072], [13.031, 0.896, 11.526], [14.433, 4.436, 9.869], [13.942, 10.683, 13.164], [10.441, 4.104, 12.167], [0.638, 2.324, 4.442], [7.436, 3.525, 9.266], [13.282, 7.173, 12.701], [3.512, 2.03, 10.449], [10.686, 5.342, 4.24], [3.165, 8.427, 12.691]]}}, "notes_on_the_results": {"why_null": "Values of youngs_modulus_gpa, bulk_modulus_gpa and shear_modulus_gpa that aren't known to be sound are left out."}, "run_times": ["melt and quench on a learned NEP in LAMMPS, and an anneal on PET-MAD-S 1.6, 6 runs (100 atoms): 1,444 to 1,556 s each on 4 vCPUs (AMD EPYC).", "r²SCAN+rVV10 relaxation in our DFT code, 6 runs (100 atoms): 65 to 104 s each on 8 vCPUs (AMD EPYC).", "r²SCAN optical spectrum and HSE06 levels in our DFT code, 6 runs (100 atoms): 100 to 402 s each on 16 vCPUs (AMD EPYC, Intel Xeon)."]}